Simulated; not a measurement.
{"formula": "HgCd5Br12", "space_group": "C2/m", "property": "relaxed structure and formation energy", "method": {"name": "r²SCAN+rVV10", "program": "dft", "known_error": "On layered crystals in our tests, it missed measured formation enthalpies by 0.08 eV per atom and volumes by 1.9% on average. Its competing phases and elements may have used any of our builds. Put on one zero, their energies agreed within 0.13 meV per atom in nine of ten, but about one magnetic run in fifty ended in another state."}, "notes": ["A learned potential took the relaxation's first steps, and DFT finished it. No distortion of lower symmetry was looked for, except any that an order of spins or orbitals brings, so the crystal may be unstable against one.", "The values with spin–orbit coupling rest on a further run, with no atom moved. All the others leave it out.", "The hull is built from a list of measured and predicted phases of these elements, in the same method. Most of those were relaxed by a learned potential and then loosely by DFT, which in a few left the potential's cell as it was.", "A label such as Cd1 counts that element's sites, in the structure's order.", "The formation energy is relative to solid Hg, hcp Cd and solid Br₂.", "Our list of phases has no other structure of this formula, so none was compared.", "The gap of a halide in r²SCAN+rVV10 is typically 25 to 35% too narrow, by our tests.", "With spin–orbit coupling a gap in r²SCAN+rVV10 is usually too narrow, so it needn't be nearer the real one than the gap without."], "caution": "Some of these results are doubtful; see the notes after them.", "structure": {"cell": {"a": 6.909, "b": 11.968, "c": 12.767, "beta": 100.38}, "sites": [["Hg", "2a", 0, 0, 0], ["Cd", "2d", 0, 0.5, 0.5], ["Cd", "4g", 0, 0.3333, 0], ["Cd", "4h", 0, 0.1665, 0.5], ["Br", "4i", 0.1251, 0, 0.3754], ["Br", "4i", 0.296, 0, 0.8742], ["Br", "8j", 0.1253, 0.3333, 0.3757], ["Br", "8j", 0.211, 0.169, 0.1259]], "relaxed_in": "r²SCAN+rVV10", "before_relaxation": {"source": "a calculated one from the Alexandria database", "space_group": "C2/m", "cell": {"a": 7.038, "b": 12.209, "c": 13.77, "beta": 90.12}, "sites": [["Hg", "2a", 0, 0, 0], ["Cd", "2d", 0, 0.5, 0.5], ["Cd", "4g", 0, 0.3334, 0], ["Cd", "4h", 0, 0.1667, 0.5], ["Br", "4i", 0.1665, 0, 0.386], ["Br", "4i", 0.3375, 0, 0.8847], ["Br", "8j", 0.1661, 0.3333, 0.3857], ["Br", "8j", 0.1691, 0.1689, 0.1153]]}}, "values": {"formation_energy_eV_per_atom": -0.96, "energy_above_hull_meV_per_atom": 4, "cohesive_energy_eV_per_atom": 2.36, "band_gap_eV": 2.84, "density_g_per_cm3": 5.51, "volume_Å3_per_atom": 28.84, "magnetic_order": "none", "formation_energy_with_spin_orbit_eV_per_atom": -0.955, "band_gap_with_spin_orbit_eV": 2.73, "dimensions_of_bonding": 2, "is_polar": false, "nearest_neighbours_Å": {"Cd–Br": 2.78, "Hg–Br": 2.82}, "neighbours": {"Hg": "6 Br at 2.82 Å [HgBr₆ octahedron]", "Cd1, Cd2 and Cd3": "6 Br at 2.78 Å [CdBr₆ octahedron]", "Br1 and Br3": "3 Cd at 2.78 Å", "Br2 and Br4": "2 Cd at 2.78 Å and 1 Hg at 2.82 Å"}, "shortest_distances_of_other_pairs_Å": {"Cd–Cd": 3.99, "Hg–Cd": 3.99}, "lowest_mixture_of_other_formulas": [{"formula": "CdBr2", "space_group": "P6_3mc", "share_of_atoms": 0.833, "formation_energy_eV_per_atom": -1.048, "structure_is_from": "the Materials Project"}, {"formula": "HgBr2", "space_group": "Cmc2_1", "share_of_atoms": 0.167, "formation_energy_eV_per_atom": -0.542, "structure_is_from": "the Materials Project"}], "energy_above_that_mixture_meV_per_atom": 4}, "notes_on_the_results": {"notes": ["Through its 6 Br, Hg shares edges with 6 Cd. Through their 6 Br, Cd1 and Cd3 each share edges with 6 Cd. Through its 6 Br, Cd2 shares edges with 3 Hg and 3 Cd.", "The strongest bonds, judged by their lengths, form layers, and the shortest contact between those is Br–Br at 3.88 Å.", "No moments survive from a start with parallel spins.", "Whether the band gap is direct is left open, since the calculated cell is nearly 3 copies of a smaller one, whose bands it folds together."]}, "run_times": {"relaxation_and_ground_state": ["The learned potential PET-MAD, first guess at the structure, which DFT may not use (18 atoms): 12 s on 4 vCPUs (AMD EPYC).", "r²SCAN+rVV10 single point, 2 runs (18 atoms): 13 s (12 k-points) and 39 s (16 k-points, spin-polarised) on 4 vCPUs.", "r²SCAN+rVV10 relaxation, 3 runs (18 atoms): from 17 s (24 k-points, 2 steps) to 36 s (105 k-points, 2 steps) on 16 vCPUs (Intel Xeon), summing to 74 s.", "r²SCAN+rVV10 single point with band energies, 2 runs (18 atoms, 24 k-points): 18 s (bands at 37 k-points) and 19 s (bands at 56 k-points) on 16 vCPUs (Intel Xeon).", "r²SCAN+rVV10+SOC single point with band energies, 2 runs (18 atoms, 12 k-points): 27 s (bands at 8 k-points) and 44 s (with a search for the band edges over many further k-points) on 16 vCPUs (Intel Xeon).", "Together these used 53 vCPU-minutes."]}}